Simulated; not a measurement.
{"formula": "Ba6IrAu2", "space_group": "Pnnm", "property": "orbital make-up of the electronic states", "method": {"name": "r²SCAN, with Löwdin's projections of the states", "program": "our DFT code", "known_error": "In our tests on 61 crystals, our DFT code and VASP agreed within 0.05 eV on a centre and 1 point on a share nine times in ten, but another choice of orbitals often changes a share by 10 to 60% of itself, and typically moves a centre by 0.1 eV, or by 0.3 for an early metal's d and 0.7 for a metal's p."}, "notes": ["Our DFT code projects the states on free atoms' orbitals, made orthogonal by Löwdin's method, and our own script averages over energy, so counts and shares are approximate.", "A shell's centre is the mean energy of the middle 80% of its filled states, over all its element's atoms, and its marks are the means around their 10% and 90% points. Its count includes its share of the bonds, so a formally empty shell has one too.", "Energies are from the Fermi level, and states are counted down to −12 eV, or −17 for Ba 5p. A shell may have gaps between its marks, so its centre is a mean and needn't be a level. Weight in a distant band can pull a mark far out, and the centre too.", "Densities of states are of both spins, and are converged to about 5%, except beside narrow peaks and in dips. Those at the Fermi level are averaged over about 0.1 eV, so beside a steep edge they take in its tail.", "The rest of the states lies in shells that aren't named, such as most elements' outer s, or in no orbital, as between the atoms. Most metals' empty p shells aren't projected on, so their neighbours' counts and shares take in part of that weight.", "The empty d shell of Ba is projected on for the shares, and not for the counts.", "The d shell of Ba is wide enough to take in part of the neighbours' states, so its weight at the Fermi level can be too high.", "These states are calculated without spin–orbit coupling, which would split Au 5d, Ba 5p and Ir 5d."], "structure": {"cell": {"a": 7.648, "b": 8.08, "c": 13.646}, "sites": [["Ba", "4g", 0.2191, 0.3147, 0], ["Ba", "8h", 0.2295, 0.8426, 0.158], ["Ir", "2a", 0, 0, 0], ["Au", "4f", 0, 0.5, 0.1774]], "relaxed_in": "r²SCAN", "starting_structure": "a calculated one from the Alexandria database"}, "values": {"filled_shells": {"Ba 5p": {"electrons_per_atom": 6.0, "centre_eV": -14.3, "lower_mark_eV": -14.5, "upper_mark_eV": -14.1}, "Ir 5d": {"electrons_per_atom": 8.9, "centre_eV": -1.97, "lower_mark_eV": -2.1, "upper_mark_eV": -1.8}, "Au 5d": {"electrons_per_atom": 9.9, "centre_eV": -4.79, "lower_mark_eV": -4.9, "upper_mark_eV": -4.7}}, "states_at_the_fermi_level_per_eV_per_atom": 0.54, "mean_states_per_eV_per_atom_in_ranges_from_the_fermi_level": {"−1.5 to 0 eV": 0.52, "−0.3 to 0 eV": 0.45, "0 to 0.3 eV": 0.6, "0 to 1.5 eV": 1.31}, "shares_at_the_fermi_level_percent": {"Ba 5d": 63, "Ir 5d": 2, "Au 5d": 1, "the rest": 35}, "states_at_the_fermi_level_per_eV_per_atom_of_its_element": {"Ba 5d": 0.51, "Ir 5d": 0.093, "Au 5d": 0.013}}, "ground_state": {"method": "r²SCAN", "program": "our DFT code", "energy_above_hull_meV_per_atom": 0, "magnetic_order": "none"}, "notes_on_the_results": {"notes": ["Within 1.5 eV of the Fermi level the density of states, per eV and atom and averaged over about 0.1 eV, is highest (2.01) at +1.10 eV. Unaveraged, it is under 0.002, as in a gap or a very light band, from about −1.73 to −1.33 eV."]}, "run_times": {"this_property": ["Our DFT code, r²SCAN single point with density of states, 2 runs (18 atoms, 75 k-points, 360-point k-mesh for the density of states): 1.9 to 3.1 min each on 16 vCPUs (Intel Xeon).", "Of these, the runs added for the analysis of the shells (methods run: r²SCAN) used 30 vCPU-minutes.", "Of these, the runs added for the analysis of the Fermi level (methods run: r²SCAN) used 50 vCPU-minutes.", "A calculation may also rest on runs that weren't added for it."]}}